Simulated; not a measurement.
{"series": "Ions by the loss of X from Hf(OH)3X, in the gas", "what_changes": "the ligand X", "about": "These values are gathered from the members' own records, and the series may have further members that aren't given here. A pair of members is compared in the methods that have both. The methods disagree on it if two put it in opposite orders, each by more than any stated margin, and it's otherwise too close to tell if one is within that margin. Signs are counted likewise. A percentage is null where the mean size is within the margin. Agreement between methods doesn't show that they're right.", "quantities": [{"quantity": "the threshold at 0 K of dissociative attachment, with the electron on what is lost, in eV", "methods_and_checks": ["A threshold is the least energy that an electron has to bring for the parts at rest, with no barrier or resonance calculated, and a negative one means that the step gives out energy. Single points in PySCF, in a triple-zeta basis with diffuse functions (quadruple zeta for CCSD(T)), on ωB97X-D3(BJ) structures, with a shared spin–orbit shift and, unless the value is vertical, zero-point energy. A member may never have been made. Each ion has the lowest form that any start reached. Other isomers weren't searched for, and may lie lower. Thresholds of attachment aren't checked against measurements."], "members": [{"member": "e⁻ + HfCp(OH)3 → Hf(OH)3 + Cp⁻ (X = Cp)", "ωB97M-V": 2.4, "PBE0-D3(BJ)": 2.29, "r²SCAN-D4": 2.27, "B2GP-PLYP-D3(BJ)": 2.41}, {"member": "e⁻ + HfF(OH)3 → Hf(OH)3 + F⁻ (X = F)", "ωB97M-V": 3.61, "PBE0-D3(BJ)": 3.54, "r²SCAN-D4": 3.6, "B2GP-PLYP-D3(BJ)": 3.57, "CCSD(T)": 3.59}, {"member": "e⁻ + HfCl(OH)3 → Hf(OH)3 + Cl⁻ (X = Cl)", "ωB97M-V": 1.83, "PBE0-D3(BJ)": 1.78, "r²SCAN-D4": 1.79, "B2GP-PLYP-D3(BJ)": 1.87, "CCSD(T)": 1.82}, {"member": "e⁻ + Hf(NMe2)(OH)3 → Hf(OH)3 + NMe2⁻ (X = NMe2, dimethylamido)", "ωB97M-V": 3.5, "PBE0-D3(BJ)": 3.41, "r²SCAN-D4": 3.33, "B2GP-PLYP-D3(BJ)": 3.57, "CCSD(T)": 3.48}, {"member": "e⁻ + Hf(OH)4 → Hf(OH)3 + OH⁻ (X = OH, hydroxo)", "ωB97M-V": 3.96, "PBE0-D3(BJ)": 3.89, "r²SCAN-D4": 3.89, "B2GP-PLYP-D3(BJ)": 3.92, "CCSD(T)": 3.87}], "agreement": {"margin": 0.05, "all methods": {"on_each_member's_sign": {"agree": 5, "disagree": 0}, "on_each_pair's_order": {"agree": 9, "disagree": 0, "too_close_to_tell": 1}}, "PBE0-D3(BJ) against ωB97M-V": {"on_each_member's_sign": {"agree": 5, "disagree": 0}, "on_each_pair's_order": {"agree": 10, "disagree": 0}, "mean_difference": -0.078, "mean_absolute_difference_as_percent_of_the_mean_size": 2.5, "mean_absolute_difference_in_changes_between_members_as_percent_of_their_mean_size": 2.6}, "r²SCAN-D4 against ωB97M-V": {"on_each_member's_sign": {"agree": 5, "disagree": 0}, "on_each_pair's_order": {"agree": 10, "disagree": 0}, "mean_difference": -0.084, "mean_absolute_difference_as_percent_of_the_mean_size": 2.7, "mean_absolute_difference_in_changes_between_members_as_percent_of_their_mean_size": 7.5}, "B2GP-PLYP-D3(BJ) against ωB97M-V": {"on_each_member's_sign": {"agree": 5, "disagree": 0}, "on_each_pair's_order": {"agree": 9, "disagree": 0, "too_close_to_tell": 1}, "mean_difference": 0.008, "mean_absolute_difference_as_percent_of_the_mean_size": 1.3, "mean_absolute_difference_in_changes_between_members_as_percent_of_their_mean_size": 5.5}, "CCSD(T) against ωB97M-V": {"on_each_member's_sign": {"agree": 4, "disagree": 0}, "on_each_pair's_order": {"agree": 6, "disagree": 0}, "mean_difference": -0.035, "mean_absolute_difference_as_percent_of_the_mean_size": 1.1, "mean_absolute_difference_in_changes_between_members_as_percent_of_their_mean_size": 3.7}}}, {"quantity": "the threshold at 0 K of dissociative ionisation, in eV", "methods_and_checks": ["A threshold is the least energy that an electron has to bring for the parts at rest, with no barrier or resonance calculated, and a negative one means that the step gives out energy. Single points in PySCF, in a triple-zeta basis with diffuse functions (quadruple zeta for CCSD(T)), on ωB97X-D3(BJ) structures, with a shared spin–orbit shift and, unless the value is vertical, zero-point energy. A member may never have been made. Each ion has the lowest form that any start reached. Other isomers weren't searched for, and may lie lower. The check that follows covers only the members that are marked as within it. On 16 measured thresholds of dissociative ionisation (of halomethanes, three hydrides and three carbonyls), ωB97M-V is off by a mean of 0.25 eV (2.1%), which passes the limit of 3% that was set beforehand, as do its trends."], "members": [{"member": "e⁻ + HfCp(OH)3 → Hf(OH)3⁺ + Cp + 2 e⁻ (X = Cp)", "ωB97M-V": 10.56, "PBE0-D3(BJ)": 10.44, "r²SCAN-D4": 10.41, "B2GP-PLYP-D3(BJ)": 10.67}, {"member": "e⁻ + HfF(OH)3 → Hf(OH)3⁺ + F + 2 e⁻ (X = F)", "ωB97M-V": 13.32, "PBE0-D3(BJ)": 13.17, "r²SCAN-D4": 13.34, "B2GP-PLYP-D3(BJ)": 13.34, "CCSD(T)": 13.38}, {"member": "e⁻ + HfCl(OH)3 → Hf(OH)3⁺ + Cl + 2 e⁻ (X = Cl)", "ωB97M-V": 11.79, "PBE0-D3(BJ)": 11.72, "r²SCAN-D4": 11.82, "B2GP-PLYP-D3(BJ)": 11.8, "CCSD(T)": 11.79}, {"member": "e⁻ + Hf(NMe2)(OH)3 → Hf(OH)3⁺ + NMe2 + 2 e⁻ (X = NMe2, dimethylamido)", "ωB97M-V": 10.35, "PBE0-D3(BJ)": 10.23, "r²SCAN-D4": 10.18, "B2GP-PLYP-D3(BJ)": 10.45, "CCSD(T)": 10.43}, {"member": "e⁻ + Hf(OH)4 → Hf(OH)3⁺ + OH + 2 e⁻ (X = OH, hydroxo)", "ωB97M-V": 12.04, "PBE0-D3(BJ)": 11.89, "r²SCAN-D4": 11.96, "B2GP-PLYP-D3(BJ)": 12.07, "CCSD(T)": 12.1}], "agreement": {"margin": 0.05, "all methods": {"on_each_member's_sign": {"agree": 5, "disagree": 0}, "on_each_pair's_order": {"agree": 10, "disagree": 0}}, "PBE0-D3(BJ) against ωB97M-V": {"on_each_member's_sign": {"agree": 5, "disagree": 0}, "on_each_pair's_order": {"agree": 10, "disagree": 0}, "mean_difference": -0.122, "mean_absolute_difference_as_percent_of_the_mean_size": 1.1, "mean_absolute_difference_in_changes_between_members_as_percent_of_their_mean_size": 2.6}, "r²SCAN-D4 against ωB97M-V": {"on_each_member's_sign": {"agree": 5, "disagree": 0}, "on_each_pair's_order": {"agree": 10, "disagree": 0}, "mean_difference": -0.07, "mean_absolute_difference_as_percent_of_the_mean_size": 0.8, "mean_absolute_difference_in_changes_between_members_as_percent_of_their_mean_size": 7.7}, "B2GP-PLYP-D3(BJ) against ωB97M-V": {"on_each_member's_sign": {"agree": 5, "disagree": 0}, "on_each_pair's_order": {"agree": 10, "disagree": 0}, "mean_difference": 0.054, "mean_absolute_difference_as_percent_of_the_mean_size": 0.5, "mean_absolute_difference_in_changes_between_members_as_percent_of_their_mean_size": 3.8}, "CCSD(T) against ωB97M-V": {"on_each_member's_sign": {"agree": 4, "disagree": 0}, "on_each_pair's_order": {"agree": 6, "disagree": 0}, "mean_difference": 0.05, "mean_absolute_difference_as_percent_of_the_mean_size": 0.4, "mean_absolute_difference_in_changes_between_members_as_percent_of_their_mean_size": 2.6}}}, {"quantity": "the threshold at 0 K of dissociative attachment, with the electron on what remains, in eV", "methods_and_checks": ["A threshold is the least energy that an electron has to bring for the parts at rest, with no barrier or resonance calculated, and a negative one means that the step gives out energy. Single points in PySCF, in a triple-zeta basis with diffuse functions (quadruple zeta for CCSD(T)), on ωB97X-D3(BJ) structures, with a shared spin–orbit shift and, unless the value is vertical, zero-point energy. A member may never have been made. Each ion has the lowest form that any start reached. Other isomers weren't searched for, and may lie lower. Thresholds of attachment aren't checked against measurements."], "members": [{"member": "e⁻ + HfCp(OH)3 → Hf(OH)3⁻ + Cp (X = Cp)", "ωB97M-V": 3.74, "PBE0-D3(BJ)": 3.6, "r²SCAN-D4": 3.62, "B2GP-PLYP-D3(BJ)": 3.79}, {"member": "e⁻ + HfF(OH)3 → Hf(OH)3⁻ + F (X = F)", "ωB97M-V": 6.51, "PBE0-D3(BJ)": 6.34, "r²SCAN-D4": 6.55, "B2GP-PLYP-D3(BJ)": 6.46, "CCSD(T)": 6.39}, {"member": "e⁻ + HfCl(OH)3 → Hf(OH)3⁻ + Cl (X = Cl)", "ωB97M-V": 4.97, "PBE0-D3(BJ)": 4.88, "r²SCAN-D4": 5.02, "B2GP-PLYP-D3(BJ)": 4.92, "CCSD(T)": 4.8}, {"member": "e⁻ + Hf(NMe2)(OH)3 → Hf(OH)3⁻ + NMe2 (X = NMe2, dimethylamido)", "ωB97M-V": 3.53, "PBE0-D3(BJ)": 3.39, "r²SCAN-D4": 3.39, "B2GP-PLYP-D3(BJ)": 3.57, "CCSD(T)": 3.45}, {"member": "e⁻ + Hf(OH)4 → Hf(OH)3⁻ + OH (X = OH, hydroxo)", "ωB97M-V": 5.22, "PBE0-D3(BJ)": 5.05, "r²SCAN-D4": 5.16, "B2GP-PLYP-D3(BJ)": 5.2, "CCSD(T)": 5.11}], "agreement": {"margin": 0.05, "all methods": {"on_each_member's_sign": {"agree": 5, "disagree": 0}, "on_each_pair's_order": {"agree": 10, "disagree": 0}}, "PBE0-D3(BJ) against ωB97M-V": {"on_each_member's_sign": {"agree": 5, "disagree": 0}, "on_each_pair's_order": {"agree": 10, "disagree": 0}, "mean_difference": -0.142, "mean_absolute_difference_as_percent_of_the_mean_size": 3.0, "mean_absolute_difference_in_changes_between_members_as_percent_of_their_mean_size": 2.6}, "r²SCAN-D4 against ωB97M-V": {"on_each_member's_sign": {"agree": 5, "disagree": 0}, "on_each_pair's_order": {"agree": 10, "disagree": 0}, "mean_difference": -0.046, "mean_absolute_difference_as_percent_of_the_mean_size": 1.7, "mean_absolute_difference_in_changes_between_members_as_percent_of_their_mean_size": 7.3}, "B2GP-PLYP-D3(BJ) against ωB97M-V": {"on_each_member's_sign": {"agree": 5, "disagree": 0}, "on_each_pair's_order": {"agree": 10, "disagree": 0}, "mean_difference": -0.006, "mean_absolute_difference_as_percent_of_the_mean_size": 0.9, "mean_absolute_difference_in_changes_between_members_as_percent_of_their_mean_size": 3.9}, "CCSD(T) against ωB97M-V": {"on_each_member's_sign": {"agree": 4, "disagree": 0}, "on_each_pair's_order": {"agree": 6, "disagree": 0}, "mean_difference": -0.12, "mean_absolute_difference_as_percent_of_the_mean_size": 2.4, "mean_absolute_difference_in_changes_between_members_as_percent_of_their_mean_size": 3.0}}}]}